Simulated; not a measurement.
{"material": "amorphous SiO₂/largely crystalline HfO₂ with an oxide layer of 75% Yb and 25% Ba", "family": "dipole layers between amorphous silica and largely crystalline hafnia", "design": {"dopant": "Ba", "codopant": "Yb", "share": 75}, "added_cations_1e14_per_cm2": {"Ba": 1.81, "Yb": 5.44}, "method": "Learned potentials made this structure. NEP89 quenched the two films, and PET-MAD relaxed them, and then, with every mass set to 25 u, melted the middle of the stack at 5000 K, held it at 3200 K for 4.5 ps, cooled it to 1400 K in 9 ps and then to 100 K, and relaxed it. r²SCAN in VASP at 420 eV (PAW, Γ point, dipole correction) then relaxed it for up to 12 steps, towards 0.12 eV/Å. Atoms tagged 0 stayed where the potentials put them, and those tagged 2 moved as one body. A threshold shift is the vacuum step of a blank, which is the same stack with a layer of HfO₂, less this stack's. The learned potential is poor for open 4f shells, so it melted Lu in place of Yb, and only the DFT relaxation tells the two apart. There Yb is trivalent, with its 4f electrons held in the core, so their levels are left out of the gap. Our DFT code has no PAW file of Eu, Gd or Yb with 4f in the core, so VASP calculated these cells. The undoped ones are our DFT code's.", "check_against_measurements": "This method missed its check: for six elements, differences between mean shifts were 0.32 V off, where 0.25 was allowed and predicting no change gives 0.44. That supports a large change's direction, and not its size. The other quantities are unchecked. No measured shift was compared for Ba. No measured shift was compared for Yb.", "limits": "There is no silicon channel, gate metal or fixed charge, and the layer was put at the interface by hand. The potentials have no explicit long-range electrostatics. PET-MAD's energies favour large dipoles more than r²SCAN's do, so it probably exaggerates differences between layers. The slab's free faces can set its gap. The melt's height is fixed by an assumed volume for each oxide, which the added thickness mostly repeats.", "note": "This is one small glass. Its step scatters from glass to glass by 0.6 to 1.2 V, depending on the layer, so only the mean of many is a prediction. A state's shares are of its weight inside VASP's PAW spheres, and another division would give other shares.", "zero_of_the_shifts": "The blank only adds HfO₂ to HfO₂, which should shift nothing, yet its vacuum step lies 0.26 ± 0.05 V from that of the stack with no layer, for an unknown cause. So the zero of these shifts is unsure by about that much, and those from the blank were mostly more negative than the measured ones.", "threshold_shift_of_all_cells_V": {"mean": -0.688, "standard_error": 0.084, "cells": 128, "mean_from_the_stack_with_no_layer": -0.423}, "r2SCAN": {"vacuum_step_hafnia_less_silica_eV": -1.164, "slab_gap_eV": 4.21, "highest_filled_state_shares": {"Si": 0.01, "O": 0.94, "Hf": 0.01, "Yb": 0.04, "Ba": 0.0}, "lowest_empty_state_shares": {"Si": 0.02, "O": 0.24, "Hf": 0.23, "Yb": 0.45, "Ba": 0.06}, "threshold_shift_V": -0.316, "largest_force_left_eV_per_angstrom": 0.13, "dopants": {"Ba": {"effective_coordination_number": 6.18, "oxygen_bond_angstrom": 2.878, "share_of_its_oxygens_on_Si": 0.77, "share_of_its_oxygens_on_Hf": 0.23}, "Yb": {"effective_coordination_number": 4.79, "oxygen_bond_angstrom": 2.171, "share_of_its_oxygens_on_Si": 0.65, "share_of_its_oxygens_on_Hf": 0.39}}, "Si_O_Si_bridges": 40, "oxygens_on_one_Si": 16, "O_O_bonds": 0}, "structure_from_the_learned_potentials": {"cell_angstrom": [10.5, 10.5, 29.0], "elements": "Si O Si O O O O O O Si O O Si O O O Si O O O Si O O O Si O O O O O Si O Si Si Si Si Si Si O O O O O Si Si O O O Si O O Si O Si Si O O Si O Si O O O O Si O O O O O Si O O Hf O O O O O O O O Hf Hf O Hf O O Hf O O O O O O O O O Hf Hf Hf Hf Hf Hf Hf O Hf O O O O O Hf Hf Hf Hf O O O Hf O O O Hf O O O Hf O O O O O Hf Hf O O O O Hf O Hf O O O Yb Ba O Yb O O O O Yb Ba O O Yb O O Yb O Yb", "tags": "0010100110000100011111110000010100001110001101101101011001100100011011102112212211121121212121122212121112211112112122112222112222121221121212211111111111111111111", "positions_angstrom": [[4.132, 8.754, 5.808], [2.688, 8.373, 5.107], [8.842, 8.772, 13.972], [7.721, 10.191, 6.17], [8.545, 8.71, 12.325], [3.812, 10.216, 6.416], [1.936, 1.716, 5.927], [4.132, 2.885, 10.082], [1.966, 7.096, 12.042], [5.612, 3.394, 6.52], [0.353, 2.418, 8.017], [10.269, 0.332, 6.523], [8.254, 7.881, 8.344], [9.3, 3.016, 10.191], [8.756, 3.938, 7.779], [3.432, 5.638, 8.227], [9.342, 2.672, 8.61], [1.598, 2.29, 10.329], [9.893, 6.652, 11.464], [6.711, 2.572, 10.543], [3.332, 7.796, 11.536], [5.704, 4.958, 10.488], [8.135, 4.125, 12.346], [1.341, 6.18, 9.715], [0.407, 1.832, 6.478], [3.043, 1.366, 8.196], [9.001, 9.326, 8.327], [4.945, 4.82, 6.097], [0.233, 7.231, 5.428], [1.531, 0.662, 12.687], [9.237, 6.753, 5.866], [3.309, 7.868, 9.891], [8.638, 3.799, 6.152], [2.546, 6.866, 8.852], [3.883, 5.871, 6.672], [1.753, 7.31, 5.954], [0.92, 6.059, 11.296], [6.69, 10.272, 15.658], [3.346, 0.42, 10.556], [9.83, 2.774, 5.651], [2.514, 5.866, 5.776], [5.71, 3.415, 8.124], [0.952, 4.613, 11.903], [0.576, 4.277, 15.038], [7.04, 8.724, 5.95], [7.724, 9.899, 14.407], [8.746, 7.267, 14.585], [8.46, 1.379, 8.132], [5.568, 3.496, 9.758], [8.655, 1.569, 12.178], [4.424, 7.41, 6.696], [8.459, 7.334, 11.419], [5.634, 8.903, 5.146], [5.749, 5.741, 11.932], [8.116, 2.869, 11.394], [9.16, 6.843, 7.489], [8.917, 5.226, 5.439], [2.97, 1.79, 9.747], [7.964, 7.554, 9.891], [3.354, 1.25, 6.628], [6.888, 8.104, 7.472], [5.518, 6.674, 18.076], [7.098, 3.296, 5.855], [4.581, 2.198, 6.116], [8.854, 0.055, 7.282], [3.479, 9.214, 12.337], [5.251, 0.122, 15.009], [1.863, 7.658, 7.573], [7.211, 6.55, 12.131], [4.673, 6.964, 11.899], [3.033, 0.321, 12.159], [8.114, 7.74, 5.204], [9.136, 1.483, 23.839], [6.649, 1.431, 18.577], [8.094, 3.149, 18.24], [6.327, 1.481, 23.889], [9.137, 4.986, 23.837], [5.278, 8.504, 19.839], [1.397, 3.232, 22.078], [3.892, 8.482, 23.84], [2.78, 6.669, 18.287], [2.532, 1.0, 16.036], [1.525, 8.457, 18.523], [10.431, 10.23, 23.466], [5.324, 1.489, 20.102], [4.059, 3.178, 19.724], [3.887, 1.488, 23.835], [5.483, 3.121, 18.105], [7.764, 1.483, 22.366], [7.892, 10.195, 18.44], [3.928, 6.731, 21.88], [8.044, 8.405, 20.192], [9.143, 8.484, 23.84], [2.79, 1.459, 20.237], [5.249, 10.47, 18.06], [3.884, 4.986, 23.841], [6.326, 4.981, 23.891], [3.922, 3.239, 21.88], [6.666, 4.973, 18.233], [5.181, 6.732, 23.466], [6.755, 8.379, 18.437], [2.516, 4.984, 22.364], [9.275, 3.244, 19.867], [9.355, 6.722, 19.668], [4.204, 6.68, 19.734], [6.647, 3.233, 22.077], [10.434, 6.732, 23.462], [10.413, 1.618, 16.479], [2.027, 8.568, 16.382], [8.045, 1.499, 20.243], [0.256, 10.067, 18.174], [9.173, 3.231, 21.883], [1.58, 5.032, 18.365], [1.382, 1.358, 17.927], [7.764, 4.983, 22.366], [4.095, 10.306, 19.82], [9.176, 10.231, 21.882], [1.078, 4.983, 23.888], [7.094, 4.558, 16.171], [9.408, 10.187, 19.713], [1.077, 1.482, 23.893], [6.333, 8.484, 23.892], [6.65, 10.232, 22.074], [5.176, 3.233, 23.464], [7.989, 4.991, 20.146], [2.559, 3.165, 18.248], [6.652, 6.734, 22.08], [5.184, 10.231, 23.464], [1.4, 10.233, 22.078], [3.927, 10.229, 21.883], [0.01, 4.881, 19.596], [9.177, 6.734, 21.88], [5.264, 4.918, 19.842], [2.519, 8.484, 22.366], [2.513, 1.483, 22.367], [2.732, 10.236, 18.299], [2.747, 4.94, 20.19], [1.403, 6.734, 22.072], [8.016, 6.727, 18.181], [10.427, 3.231, 23.466], [0.033, 8.38, 19.97], [7.769, 8.483, 22.367], [1.084, 8.481, 23.889], [2.771, 8.486, 20.208], [0.266, 6.867, 17.843], [0.4, 7.408, 15.66], [6.317, 0.134, 12.193], [0.766, 4.215, 16.681], [0.474, 2.623, 11.966], [10.289, 9.296, 14.497], [1.124, 5.747, 14.681], [9.451, 4.146, 14.8], [6.52, 8.883, 16.47], [7.724, 5.303, 14.167], [4.146, 2.912, 14.778], [5.644, 4.913, 13.304], [0.024, 1.751, 19.425], [0.875, 0.744, 14.788], [7.199, 1.185, 16.353], [4.089, 1.282, 12.89], [3.799, 9.846, 16.433], [1.193, 2.966, 14.228], [8.6, 2.815, 16.246]]}, "structure_after_r2SCAN": {"cell_angstrom": [10.5, 10.5, 29.0], "elements": "Si O Si O O O O O O Si O O Si O O O Si O O O Si O O O Si O O O O O Si O Si Si Si Si Si Si O O O O O Si Si O O O Si O O Si O Si Si O O Si O Si O O O O Si O O O O O Si O O Hf O O O O O O O O Hf Hf O Hf O O Hf O O O O O O O O O Hf Hf Hf Hf Hf Hf Hf O Hf O O O O O Hf Hf Hf Hf O O O Hf O O O Hf O O O Hf O O O O O Hf Hf O O O O Hf O Hf O O O Yb Ba O Yb O O O O Yb Ba O O Yb O O Yb O Yb", "tags": "0010100110000100011111110000010100001110001101101101011001100100011011102112212211121121212121122212121112211112112122112222112222121221121212211111111111111111111", "positions_angstrom": [[4.132, 8.754, 5.808], [2.688, 8.373, 5.107], [8.965, 8.477, 13.809], [7.721, 10.191, 6.17], [8.683, 8.492, 12.181], [3.812, 10.216, 6.416], [1.936, 1.716, 5.927], [4.132, 2.796, 10.104], [1.86, 6.955, 12.01], [5.612, 3.394, 6.52], [0.353, 2.418, 8.017], [10.269, 0.332, 6.523], [8.254, 7.881, 8.344], [9.302, 2.923, 10.197], [8.756, 3.938, 7.779], [3.432, 5.638, 8.227], [9.342, 2.672, 8.61], [1.602, 2.052, 10.302], [9.816, 6.33, 11.329], [6.711, 2.436, 10.473], [3.267, 7.625, 11.567], [5.706, 4.846, 10.487], [8.071, 3.992, 12.28], [1.33, 6.125, 9.65], [0.407, 1.832, 6.478], [3.043, 1.366, 8.196], [9.001, 9.326, 8.327], [4.945, 4.82, 6.097], [0.233, 7.231, 5.428], [1.556, 0.428, 12.546], [9.237, 6.753, 5.866], [3.301, 7.808, 9.93], [8.638, 3.799, 6.152], [2.546, 6.866, 8.852], [3.883, 5.871, 6.672], [1.753, 7.31, 5.954], [0.889, 5.874, 11.205], [6.758, 9.787, 15.468], [3.488, 0.29, 10.53], [9.83, 2.774, 5.651], [2.514, 5.866, 5.776], [5.71, 3.415, 8.124], [0.985, 4.402, 11.748], [0.572, 3.911, 14.862], [7.04, 8.724, 5.95], [7.85, 9.588, 14.249], [8.837, 6.962, 14.401], [8.46, 1.379, 8.132], [5.562, 3.402, 9.751], [8.614, 1.422, 12.145], [4.424, 7.41, 6.696], [8.437, 7.109, 11.337], [5.634, 8.903, 5.146], [5.705, 5.584, 11.946], [8.089, 2.724, 11.354], [9.16, 6.843, 7.489], [8.917, 5.226, 5.439], [3.019, 1.662, 9.763], [7.924, 7.459, 9.846], [3.354, 1.25, 6.628], [6.888, 8.104, 7.472], [5.569, 6.122, 17.826], [7.098, 3.296, 5.855], [4.581, 2.198, 6.116], [8.854, 0.055, 7.282], [3.475, 9.038, 12.35], [5.329, -0.419, 14.784], [1.863, 7.658, 7.573], [7.145, 6.441, 12.088], [4.553, 6.726, 11.945], [3.093, 0.149, 12.12], [8.114, 7.74, 5.204], [9.172, 0.905, 23.535], [6.694, 0.891, 18.322], [8.118, 2.604, 17.983], [6.363, 0.903, 23.585], [9.173, 4.408, 23.532], [5.317, 7.958, 19.546], [1.433, 2.654, 21.773], [3.928, 7.904, 23.536], [2.827, 6.116, 18.027], [2.595, 0.518, 15.893], [1.578, 7.916, 18.294], [10.467, 9.652, 23.162], [5.341, 0.935, 19.816], [4.088, 2.629, 19.437], [3.923, 0.91, 23.531], [5.49, 2.565, 17.829], [7.8, 0.905, 22.062], [7.936, 9.647, 18.193], [3.964, 6.153, 21.576], [8.074, 7.826, 19.902], [9.179, 7.906, 23.535], [2.794, 0.894, 19.901], [5.314, 9.915, 17.772], [3.92, 4.408, 23.536], [6.362, 4.403, 23.586], [3.958, 2.661, 21.576], [6.71, 4.424, 18.02], [5.217, 6.154, 23.162], [6.812, 7.815, 18.168], [2.552, 4.406, 22.06], [9.318, 2.686, 19.586], [9.403, 6.181, 19.395], [4.246, 6.132, 19.456], [6.683, 2.655, 21.772], [10.47, 6.154, 23.157], [10.471, 1.191, 16.352], [2.098, 8.038, 16.181], [8.066, 0.956, 19.962], [0.326, 9.526, 17.93], [9.209, 2.653, 21.578], [1.606, 4.516, 18.134], [1.475, 0.796, 17.794], [7.8, 4.405, 22.061], [4.175, 9.738, 19.537], [9.212, 9.653, 21.578], [1.113, 4.405, 23.583], [7.075, 4.033, 15.976], [9.456, 9.648, 19.44], [1.113, 0.904, 23.589], [6.369, 7.906, 23.587], [6.686, 9.654, 21.77], [5.212, 2.655, 23.16], [8.017, 4.419, 19.871], [2.584, 2.653, 17.98], [6.688, 6.156, 21.775], [5.22, 9.653, 23.16], [1.436, 9.655, 21.773], [3.963, 9.651, 21.579], [0.028, 4.328, 19.338], [9.213, 6.156, 21.575], [5.286, 4.357, 19.565], [2.555, 7.906, 22.062], [2.549, 0.905, 22.062], [2.802, 9.648, 18.063], [2.784, 4.38, 19.922], [1.439, 6.156, 21.768], [8.06, 6.156, 17.914], [10.463, 2.653, 23.162], [0.065, 7.842, 19.719], [7.804, 7.905, 22.063], [1.12, 7.903, 23.585], [2.824, 7.903, 19.942], [0.303, 6.354, 17.631], [0.433, 6.999, 15.457], [6.346, -0.109, 12.077], [0.758, 3.786, 16.483], [0.472, 2.421, 11.904], [10.416, 8.958, 14.337], [1.162, 5.351, 14.493], [9.443, 3.812, 14.644], [6.684, 8.354, 16.215], [7.711, 5.031, 14.107], [4.386, 2.573, 14.938], [5.654, 4.73, 13.305], [0.048, 1.162, 19.234], [0.952, 0.408, 14.63], [7.21, 0.719, 16.167], [4.132, 1.08, 12.913], [3.825, 9.33, 16.166], [1.149, 2.593, 14.068], [8.661, 2.333, 16.001]]}, "run_times": ["melt and quench of 2 cells with the learned potential PET-MAD, 64 runs (163 atoms): 3,443 to 9,035 s each on 4 vCPUs (AMD EPYC, Intel Xeon).", "r²SCAN relaxation in VASP, 128 runs (163 atoms): 1,469 to 5,126 s each on 16 vCPUs (AMD EPYC, Intel Xeon).", "HSE06 single point in VASP, 4 runs (163 atoms): 1,320 to 2,649 s each on 16 vCPUs (AMD EPYC, Intel Xeon)."]}